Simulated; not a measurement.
{"formula": "Tl4AsI7", "space_group": "C2/m", "property": "Bader charges", "method": {"name": "r²SCAN+rVV10, with Bader's analysis of the density", "program": "our DFT code", "known_error": "In our tests on over 100 crystals, our DFT code's and VASP's mean charges of an element differed by 0.01 e in the median, and by about 0.3 e at most, in perchlorates, where our DFT code's match a calculation with all the electrons."}, "notes": ["Sites are numbered by element in the order of the structure's list, and are given only where an element's atoms differ by 0.05 e or more.", "A Bader charge is not an oxidation state: in a salt it's usually smaller, and in an alloy it also counts how the atoms share the space.", "Our own script averages the atoms' charges, and gives any maximum of the density on a bond between two like atoms of a non-metal or metalloid to those atoms.", "The values leave out spin–orbit coupling.", "The remaining notes are on the crystal's structure and ground state.", "The ground state's two gaps alone don't show whether spin–orbit coupling has inverted the bands."], "caution": "The crystal's structure or ground state is in some doubt; see the notes after the results.", "values": {"mean_charges_e": {"Tl": 0.63, "As": 0.6, "I": -0.45}, "charges_of_unlike_sites_e": {"I1": -0.29, "I2": -0.4, "I3": -0.43, "I4": -0.59}, "mean_basin_volumes_Å3": {"Tl": 34.4, "As": 17.9, "I": 45.1}}, "structure": {"cell": {"a": 16.745, "b": 5.655, "c": 11.714, "beta": 118.77}, "sites": [["Tl", "4i", 0.2826, 0, 0.6897], ["Tl", "4i", 0.4268, 0, 0.239], ["As", "2a", 0, 0, 0], ["I", "2b", 0, 0.5, 0], ["I", "4i", 0.0625, 0, 0.2727], ["I", "4i", 0.1814, 0, 1.0409], ["I", "4i", 0.3533, 0, 0.459]], "relaxed_in": "r²SCAN+rVV10", "starting_structure": "a calculated one from the Alexandria database"}, "ground_state": {"method": "r²SCAN+rVV10", "program": "our DFT code", "energy_above_hull_meV_per_atom": 72, "magnetic_order": "none"}, "notes_on_the_results": {"notes": ["The basins leave out 3% of the cell, where the density is under 0.001 electrons per bohr³.", "The remaining notes are on the crystal's structure and ground state.", "The crystal's relaxation moved far from the starting structure.", "In r²SCAN+rVV10, a gap as narrow as this crystal's is often half the real one, or less."]}, "run_times": {"this_property": ["Our DFT code, r²SCAN+rVV10 single point with Bader charges (12 atoms, 108 k-points): 32 s on 16 vCPUs (Intel Xeon)."]}}